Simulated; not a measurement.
{"formula": "ZrAu6Al", "space_group": "C2/m", "property": "relaxed structure and formation energy", "method": {"name": "r²SCAN", "program": "our DFT code", "known_error": "On alloys and other crystals with few anions or none in our tests, it missed measured formation enthalpies by 0.05 eV per atom and volumes by 1.5% on average. Its competing phases and elements may have used any of our builds. Put on one zero, their energies agreed within 0.13 meV per atom in nine of ten, but about one magnetic run in fifty ended in another state."}, "notes": ["A learned potential took the relaxation's first steps, and DFT finished it. No distortion of lower symmetry was looked for, except any that an order of spins or orbitals brings, so the crystal may be unstable against one.", "The values with spin–orbit coupling rest on a further run, with no atom moved. All the others leave it out. In our tests on six compounds, our DFT code and VASP differed by 0.01 eV per atom on average in the coupling's effect on the formation energy.", "The hull is built from a list of measured and predicted phases of these elements, in the same method. Most of those were relaxed by a learned potential and then loosely by DFT, which in a few left the potential's cell as it was.", "In our tests the cohesive energies of 22 transition metals missed by 0.4 eV per atom on average, and a compound carries its elements' errors in proportion.", "The states at the Fermi level are averaged over about 0.1 eV.", "A label such as Au1 counts that element's sites, in the structure's order.", "The formation energy is relative to ω-Zr (lower in r²SCAN than its usual form), fcc Au and fcc Al.", "Our list of phases has no other structure of this formula, so none was compared."], "values": {"formation_energy_eV_per_atom": -0.354, "energy_above_hull_meV_per_atom": 57, "cohesive_energy_eV_per_atom": 4.08, "band_gap_eV": 0.0, "states_at_fermi_level_per_eV_per_atom": 0.25, "unenhanced_sommerfeld_coefficient_mJ_per_K2_per_mol_of_atoms": 0.58, "density_g_per_cm3": 15.39, "volume_Å3_per_atom": 17.53, "magnetic_order": "none", "formation_energy_with_spin_orbit_eV_per_atom": -0.374, "band_gap_with_spin_orbit_eV": 0.0, "states_at_fermi_level_with_spin_orbit_per_eV_per_atom": 0.24, "dimensions_of_bonding": 3, "is_polar": false, "nearest_neighbours_Å": {"Au–Al": 2.68, "Zr–Au": 2.83}, "neighbours": {"Zr": "12 Au at 2.83 to 2.99 Å [cuboctahedron]", "Au1": "3 Al (1 at 2.68 and 2 at 3.08 Å), 8 Au at 2.82 to 2.96 Å and 1 Zr at 2.83 Å [cuboctahedron]", "Au2": "1 Al at 2.80 Å, 8 Au at 2.91 to 3.05 Å and 3 Zr (1 at 2.92 and 2 at 2.97 Å) [cuboctahedron]", "Au3": "2 Al at 2.87 Å, 8 Au at 2.87 to 2.96 Å and 2 Zr at 2.99 Å [cuboctahedron]", "Al": "12 Au at 2.68 to 3.08 Å [cuboctahedron]"}, "shortest_distances_of_other_pairs_Å": {"Zr–Al": 3.95}, "lowest_mixture_of_other_formulas": [{"formula": "ZrAu4", "space_group": "Pnma", "share_of_atoms": 0.625, "formation_energy_eV_per_atom": -0.464, "structure_is_from": "the Materials Project"}, {"formula": "Au7Al4", "space_group": "P2_1/m", "share_of_atoms": 0.25, "formation_energy_eV_per_atom": -0.349, "structure_is_from": "our own calculations"}, {"formula": "Au8Al3", "space_group": "R-3c", "share_of_atoms": 0.125, "formation_energy_eV_per_atom": -0.274, "structure_is_from": "the Materials Project"}], "energy_above_that_mixture_meV_per_atom": 57}, "structure": {"cell": {"a": 9.092, "b": 4.325, "c": 7.906, "beta": 115.53}, "sites": [["Zr", "2a", 0, 0, 0], ["Au", "4i", 0.2333, 0, 0.3785], ["Au", "4i", 0.2519, 0, 0.8646], ["Au", "4i", 0.4878, 0, 0.2557], ["Al", "2c", 0, 0, 0.5]], "relaxed_in": "r²SCAN", "before_relaxation": {"source": "a calculated one from the Alexandria database", "space_group": "C2/m", "cell": {"a": 9.193, "b": 4.36, "c": 7.949, "beta": 115.16}, "sites": [["Zr", "2a", 0, 0, 0], ["Au", "4i", 0.2312, 0, 0.3776], ["Au", "4i", 0.2531, 0, 0.8659], ["Au", "4i", 0.4881, 0, 0.2582], ["Al", "2c", 0, 0, 0.5]]}}, "notes_on_the_results": {"notes": ["No lower state came from starting with parallel or opposed spins."]}, "run_times": {"relaxation_and_ground_state": ["The learned potential PET-MAD, first guess at the structure, which DFT may not use (8 atoms): 9 s on 4 vCPUs (AMD EPYC).", "Our DFT code, r²SCAN single point, 7 runs (8 atoms): from 10 s (240 k-points, light settings) to 20 s (240 k-points, spin-polarised, light settings) on 4 vCPUs (AMD EPYC), summing to 1.7 min.", "Our DFT code, r²SCAN single point, 5 runs: from 10 s (8 atoms, 720 k-points) to 22 s (16 atoms, 120 k-points, spin-polarised, light settings) on 16 vCPUs (AMD EPYC), summing to 78 s.", "Our DFT code, r²SCAN relaxation (8 atoms, 288 k-points, 7 steps): 17 s on 16 vCPUs (AMD EPYC).", "Our DFT code, r²SCAN single point with band energies (8 atoms, 375 k-points, bands at 418 k-points): 12 s on 16 vCPUs (AMD EPYC).", "Our DFT code, r²SCAN single point with density of states (8 atoms, 196 k-points, 1,568-point k-mesh for the density of states): 13 s on 16 vCPUs (AMD EPYC).", "Our DFT code, r²SCAN+SOC single point with density of states (8 atoms, 196 k-points, 1,568-point k-mesh for the density of states): 40 s on 16 vCPUs (AMD EPYC).", "Together these used 50 vCPU-minutes."]}}